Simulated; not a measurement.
{"formula": "K2SrPa2O7", "space_group": "I4/mmm", "property": "relaxed structure and formation energy", "method": {"name": "r²SCAN", "program": "dft", "known_error": "On compounds of Pa to Cm in our tests, with or without rVV10, it missed over 50 measured formation enthalpies by 0.07 to 0.08 eV per atom and 147 volumes by 2.2% on average. Its competing phases and elements may have used any of our builds. Put on one zero, their energies agreed within 0.13 meV per atom in nine of ten, but about one magnetic run in fifty ended in another state."}, "notes": ["A learned potential took the relaxation's first steps, and DFT finished it. No distortion of lower symmetry was looked for, except any that an order of spins or orbitals brings, so the crystal may be unstable against one.", "The values with spin–orbit coupling rest on a further run, with no atom moved. All the others leave it out. With Pa to Cm we haven't tested the coupling's effect on the formation energy against measurement, and it can differ much between functionals and between programs.", "The hull is built from a list of measured and predicted phases of these elements, in the same method. Most of those were relaxed by a learned potential and then loosely by DFT, which in a few left the potential's cell as it was.", "In our tests the cohesive energies of Th to Cm missed by up to 1 eV per atom.", "A label such as O1 counts that element's sites, in the structure's order.", "The formation energy is relative to bcc K, fcc Sr (ferromagnetic in r²SCAN, unlike the real metal; the moments lower that metal by about 8 meV per Sr atom), tetragonal Pa and O₂ molecules.", "Our list of phases has no other structure of this formula, so none was compared.", "Few compounds of Pa have been made, so a missing competing phase is likelier than usual.", "Protactinium has no stable isotope, so this crystal is radioactive.", "Where empty 5f levels set the gap, that in r²SCAN can be far narrower than a hybrid functional's, and we haven't tested it against measurement.", "With spin–orbit coupling a gap in r²SCAN is usually too narrow, so it needn't be nearer the real one than the gap without."], "structure": {"cell": {"a": 4.37, "c": 22.368}, "sites": [["K", "4e", 0, 0, 0.1953], ["Sr", "2a", 0, 0, 0], ["Pa", "4e", 0, 0, 0.4026], ["O", "2b", 0, 0, 0.5], ["O", "4e", 0, 0, 0.312], ["O", "8g", 0, 0.5, 0.0836]], "relaxed_in": "r²SCAN", "before_relaxation": {"source": "a calculated one from the Alexandria database", "space_group": "I4/mmm", "cell": {"a": 4.397, "c": 22.631}, "sites": [["K", "4e", 0, 0, 0.1961], ["Sr", "2a", 0, 0, 0], ["Pa", "4e", 0, 0, 0.4032], ["O", "2b", 0, 0, 0.5], ["O", "4e", 0, 0, 0.313], ["O", "8g", 0, 0.5, 0.0836]]}}, "values": {"formation_energy_eV_per_atom": -3.264, "energy_above_hull_meV_per_atom": 49, "cohesive_energy_eV_per_atom": 6.28, "band_gap_eV": 3.56, "gap_is_direct": false, "least_direct_gap_eV": 3.62, "density_g_per_cm3": 5.75, "volume_Å3_per_atom": 17.8, "magnetic_order": "none", "formation_energy_with_spin_orbit_eV_per_atom": -3.282, "band_gap_with_spin_orbit_eV": 3.07, "least_direct_gap_with_spin_orbit_eV": 3.19, "dimensions_of_bonding": 3, "is_polar": false, "nearest_neighbours_Å": {"Pa–O": 2.02, "K–O": 2.61, "Sr–O": 2.88}, "neighbours": {"K": "9 O (1 at 2.61, 4 at 3.09 and 4 at 3.32 Å)", "Sr": "12 O (8 at 2.88 and 4 at 3.09 Å) [SrO₁₂ cuboctahedron]", "Pa": "6 O (1 at 2.02, 1 at 2.18 and 4 at 2.21 Å) [PaO₆ octahedron, angles 82 to 98°]", "O1": "2 Pa at 2.18 Å (180° apart) and 4 Sr at 3.09 Å", "O2": "1 Pa at 2.02 Å and 5 K (1 at 2.61 and 4 at 3.09 Å)", "O3": "2 Pa at 2.21 Å (164° apart), 2 Sr at 2.88 Å and 2 K at 3.32 Å"}, "shortest_distances_of_other_pairs_Å": {"Sr–Pa": 3.78, "K–Pa": 3.79, "K–K": 3.94}, "lowest_mixture_of_other_formulas": [{"formula": "KPaO3", "space_group": "Pm-3m", "share_of_atoms": 0.625, "formation_energy_eV_per_atom": -3.368, "structure_is_from": "the Materials Project"}, {"formula": "Sr4Pa2O9", "space_group": "P2_1/c", "share_of_atoms": 0.208, "formation_energy_eV_per_atom": -3.536, "structure_is_by_analogy": true}, {"formula": "K3Sr2PaO6", "space_group": "C2/m", "share_of_atoms": 0.167, "formation_energy_eV_per_atom": -2.83, "structure_is_from": "Alexandria"}], "energy_above_that_mixture_meV_per_atom": 49}, "notes_on_the_results": {"notes": ["Through its 12 O, Sr shares faces with 4 Sr and 8 Pa, and corners with 4 Sr. Through its 6 O, Pa shares faces with 4 Sr, and corners with 5 Pa (Pa–O–Pa 164 to 180°). That count leaves out K.", "No moments survive from a start with parallel spins.", "The band gap is indirect, from a point near k = (0.04, 0.04, 0) to the zone-boundary point k = (0.5, 0.5, 0). The least direct gap lies at Γ. Here k is in the reciprocal axes of the conventional cell."]}, "run_times": {"relaxation_and_ground_state": ["The learned potential PET-MAD, first guess at the structure, which DFT may not use (12 atoms): 8 s on 4 vCPUs (Intel Xeon).", "r²SCAN single point, 3 runs (12 atoms): from 5 s (25 k-points) to 13 s (243 k-points) on 4 vCPUs (Intel Xeon), summing to 27 s.", "r²SCAN relaxation (12 atoms, 49 k-points, 7 steps): 11 s on 4 vCPUs (Intel Xeon).", "r²SCAN single point with band energies, 2 runs (12 atoms, 49 k-points): 11 s (bands at 47 k-points) and 11 s (bands at 12 k-points) on 4 vCPUs (Intel Xeon).", "r²SCAN+SOC single point with band energies, 2 runs (12 atoms, 25 k-points): 8 s (bands at 11 k-points) and 8 s (with a search for the band edges over many further k-points) on 16 vCPUs (Intel Xeon).", "Together these used 8.8 vCPU-minutes."]}}